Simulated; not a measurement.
{"formula": "CrO(PO4)", "space_group": "P-1", "property": "magnetic ordering temperature, exchange couplings and magnons", "method": {"name": "r²SCAN+U+rVV10 (U = 1 eV on Cr) fit to collinear orders' energies, with a classical Monte Carlo", "program": "The DFT code and UppASD 6.0.2", "known_error": "On oxides and fluorides with a U it was mostly too low, and came within a quarter of the measured ordering temperature for 7 of 9 in our first test but only 1 of 11 in a second, where it gave 0.1 to 2 times the measured one, and it was far too high for a ferromagnetic iodide."}, "notes": ["These values belong to the calculated collinear order, which may well not be the real one, and another order would have others.", "The couplings are from the energies of collinear orders, with the relaxed crystal held. 21 runs were made, in cells of up to 56 atoms. The k-meshes have 27 to 54 points.", "The Curie–Weiss temperature is much rougher than an ordering temperature, and can have the wrong sign where couplings compete.", "A coupling's neighbours are the number of such pairs that an atom of its first site has, on average.", "With the same couplings, quantum spins S would have mean-field and Curie–Weiss temperatures (S + 1)/S times as large as these classical ones.", "With a U the couplings and magnons may still be too strong. Classical spins order too low, which can hide that in the temperature.", "An element's sites are numbered as they come in the structure.", "The remaining notes are on the crystal's structure and ground state.", "r²SCAN+U+rVV10 can choose the wrong magnetic order, or give one to a crystal that really has none."], "caution": "Some of these results are doubtful; see the notes after them.", "structure": {"cell": {"a": 5.147, "b": 8.042, "c": 8.753, "alpha": 106.23, "beta": 98.92, "gamma": 90.89}, "sites": [["Cr", "2i", 0.183, 0.2833, 0.4454], ["Cr", "2i", 0.2799, 0.7774, 0.0733], ["P", "2i", 0.1951, -0.0043, 0.8056], ["P", "2i", 0.2719, 0.4226, 0.1533], ["O", "2i", 0.0155, 0.6288, 0.9155], ["O", "2i", 0.0274, 0.8846, 0.2032], ["O", "2i", 0.1202, 0.821, 0.6629], ["O", "2i", 0.1411, 0.4161, 0.6071], ["O", "2i", 0.2325, 0.9469, 0.9636], ["O", "2i", 0.3322, 0.382, 0.3206], ["O", "2i", 0.32, 0.6205, 0.1944], ["O", "2i", 0.37, 0.1476, 0.4864], ["O", "2i", 0.452, 0.0666, 0.7774], ["O", "2i", 0.4589, 0.3264, 0.0487]], "relaxed_in": "r²SCAN+U+rVV10 (U = 1 eV on Cr)", "starting_structure": "a calculated one from the Alexandria database"}, "values": {"curie_temperature_K": 54, "mean_field_temperature_K": 134, "curie_weiss_temperature_K": 134, "model_keeps_the_order": true, "magnon_bandwidth_meV": 66, "mean_spins_with_what_they_induce_μB": {"Cr2": 2.0}, "chief_couplings": [{"pair": "Cr2–Cr2", "distance_Å": 4.78, "neighbours": 1, "J_meV": 4.7}, {"pair": "Cr2–Cr2", "distance_Å": 4.95, "neighbours": 1, "J_meV": 5.7}, {"pair": "Cr2–Cr2", "distance_Å": 4.97, "neighbours": 1, "J_meV": 12.1}, {"pair": "Cr2–Cr2", "distance_Å": 5.01, "neighbours": 1, "J_meV": 10.7}, {"pair": "Cr2–Cr2", "distance_Å": 5.15, "neighbours": 2, "J_meV": 0.7}]}, "ground_state": {"method": "r²SCAN+U+rVV10", "program": "dft", "energy_above_hull_meV_per_atom": 86, "magnetic_order": "ferromagnetic", "kind_of_order_is_decided_in_this_method": false}, "notes_on_the_results": {"notes": ["They are fitted to E = −Σ J e·e over pairs of unit vectors, so a positive J favours parallel spins. There are 7 couplings, out to 8.0 Å, which take in those of longer bonds. Of the couplings, 2 are too small to tell from none, and taken as none. The fit misses the energies by 0.43 meV per spin, where those energies span 34 meV per spin. So large a misfit could hide weak couplings that matter, so the results are rough.", "All of one atom's couplings add up to: Cr2 +34.7 meV.", "In the model this order is stable against every small turn, so no spiral, canting or other order lies lower.", "In one direction its order has next to no stiffness, since its layers or chains are hardly coupled or since couplings cancel, and a lone layer or chain of such spins never quite orders. So the Monte Carlo's figure is only an estimate: the temperature at which the order spreads across the finite sample that was simulated, or across one of its layers. Whether and where the real crystal orders would depend on its anisotropy and on quantum fluctuations, which are left out.", "The magnons are from linear spin-wave theory without anisotropy, and some spins twist almost freely, at least in one direction, so no stiffness is given for the long waves.", "The remaining notes are on the crystal's structure and ground state.", "The crystal's relaxation moved far from the starting structure.", "Another structure of this formula, one from the Materials Project in space group P4/n, lies 49 meV per atom below the crystal.", "The magnetic order is undecided, since the lowest states are too close to rank with confidence.", "In our tests on oxides of tetravalent or pentavalent Cr, so narrow a gap in r²SCAN with a U was typically a quarter of HSE06's. So it may be several times too narrow, though the only one that we could set against measurement was too wide."]}, "run_times": {"this_property": ["r²SCAN+U+rVV10 single point, 21 runs (spin-polarised): from 19 s (28 atoms, 54 k-points) to 1.7 min (56 atoms, 30 k-points) on 16 vCPUs, summing to 16 min.", "UppASD, classical Heisenberg Monte Carlo temperature scan with the model's ground state and spin waves (2 spins and 6 couplings per cell, supercells of some thousands of spins): 44 s on 16 vCPUs (AMD EPYC).", "Together these used 4.4 vCPU-hours."]}}